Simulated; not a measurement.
{"formula": "BaAgAuSiTe4", "space_group": "C2", "property": "Seebeck coefficient against doping and temperature", "of": {"carriers": "electrons"}, "method": {"name": "Boltzmann equation at a constant relaxation time, on r²SCAN's bands with spin–orbit coupling and without rVV10", "program": "The DFT code and BoltzTraP2 26.3.1", "known_error": "In our tests on 18 doped crystals with gaps under 1 eV in r²SCAN, it missed 76 measured coefficients by 24 μV/K in the median, and nine in ten by under 100."}, "notes": ["BoltzTraP2 interpolated the bands from 241 k-points that symmetry leaves distinct, and misses further points near the edges by about 1 meV.", "The undoped values hang on the gap, and the coefficient above all on the assumption that electrons and holes have the same relaxation time.", "Each mass is that of one parabolic band with as many electrons and the same conductivity or Seebeck coefficient. Those are of the electrons alone, and count the undoped crystal's own among them.", "The values without an axis are for grains of all orientations side by side. In so low a symmetry the axes are the conductivity's principal ones, which are found anew at each doping and temperature.", "While one sign of carrier conducts, the coefficient depends on how the relaxation time changes with energy, and not on its length. The second set of values has scattering in proportion to the density of states, which in doped crystals missed measurements by more, nearly always falling short, and sometimes had the wrong sign.", "Doping only moves the Fermi level in the static crystal's bands, which is crude at 10²¹ per cm³. Phonon drag and polarons are left out, and whether the crystal can be so doped or so heated isn't calculated.", "The remaining notes are on the crystal's structure and ground state.", "r²SCAN+rVV10 puts Cu's and Ag's filled d levels too high, so such a compound's gap is typically 0.6 to 1.1 eV too narrow, and can close."], "caution": "Some of these results are doubtful; see the notes after them.", "values": {"net_doping_per_cm3": [1e+18, 1e+19, 1e+20, 1e+21], "seebeck_coefficient_microvolt_per_K": {"300 K": [-408, -241, -86, null], "600 K": [-26, -233, -140, -55], "900 K": [12, -69, -171, -72]}, "seebeck_coefficient_with_scattering_by_density_of_states_microvolt_per_K": {"300 K": [-332, -170, -79, null], "600 K": [-20, -197, -115, 37], "900 K": [31, -38, -128, 29]}, "seebeck_coefficient_by_axis_microvolt_per_K": {"best conducting": {"300 K": [-372, -211, -87, null], "600 K": [85, -262, -139, -71], "900 K": [108, 31, -171, -86]}, "second": {"300 K": [-433, -258, -91, null], "600 K": [-102, -170, -145, -46], "900 K": [-54, -126, -183, -63]}, "third": {"300 K": [-432, -260, -80, null], "600 K": [-104, -266, -134, -45], "900 K": [-59, -133, -158, -62]}}, "conductivity_over_relaxation_time_1e18_per_ohm_m_s": {"300 K": [0.06, 0.56, 5.2, null], "600 K": [0.41, 0.66, 5.2, 36], "900 K": [1.5, 1.5, 5.1, 34]}, "conductivity_over_relaxation_time_by_axis_1e18_per_ohm_m_s": {"best conducting": {"300 K": [0.072, 0.63, 6.3, null], "600 K": [0.5, 0.75, 6.3, 42], "900 K": [1.8, 1.7, 6.1, 39]}, "second": {"300 K": [0.063, 0.61, 4.8, null], "600 K": [0.41, 0.66, 4.9, 38], "900 K": [1.5, 1.6, 4.9, 36]}, "third": {"300 K": [0.046, 0.45, 4.3, null], "600 K": [0.31, 0.57, 4.4, 29], "900 K": [1.2, 1.3, 4.4, 27]}}, "undoped_seebeck_coefficient_microvolt_per_K": {"300 K": -17, "600 K": 18, "900 K": 21}, "undoped_seebeck_coefficient_with_scattering_by_density_of_states_microvolt_per_K": {"300 K": -121, "600 K": 19, "900 K": 39}, "undoped_seebeck_coefficient_by_axis_microvolt_per_K": {"best conducting": {"300 K": 75, "600 K": 125, "900 K": 116}, "second": {"300 K": -106, "600 K": -60, "900 K": -45}, "third": {"300 K": -78, "600 K": -61, "900 K": -49}}, "undoped_conductivity_over_relaxation_time_1e18_per_ohm_m_s": {"300 K": 0.014, "600 K": 0.41, "900 K": 1.5}, "undoped_conductivity_over_relaxation_time_by_axis_1e18_per_ohm_m_s": {"best conducting": {"300 K": 0.02, "600 K": 0.52, "900 K": 1.9}, "second": {"300 K": 0.013, "600 K": 0.4, "900 K": 1.5}, "third": {"300 K": 0.01, "600 K": 0.3, "900 K": 1.1}}, "undoped_carriers_of_each_sign_per_cm3": {"300 K": 1.3e+17, "600 K": 3.7e+18, "900 K": 1.4e+19}, "fermi_level_above_the_conduction_band_bottom_eV": {"300 K": [-0.06, 0.01, 0.12, null], "600 K": [-0.1, -0.05, 0.1, 0.49], "900 K": [-0.11, -0.08, 0.08, 0.46]}, "conductivity_mass_in_electron_masses": {"300 K": [0.48, 0.5, 0.55, null], "600 K": [0.53, 0.53, 0.54, 0.78], "900 K": [0.55, 0.55, 0.57, 0.83]}, "seebeck_mass_in_electron_masses": {"300 K": [0.6, 0.63, 0.65, null], "600 K": [0.62, 0.63, 0.6, 0.94], "900 K": [0.6, 0.6, 0.59, 0.82]}, "highest_power_factor_over_relaxation_time_1e10_W_per_m_K2_s": {"300 K": 4.4, "600 K": 11, "900 K": 17}, "doping_at_that_power_factor_per_cm3": {"300 K": 5e+19, "600 K": 1e+21, "900 K": 9e+20}, "seebeck_coefficient_at_that_power_factor_microvolt_per_K": {"300 K": -135, "600 K": -55, "900 K": -74}, "with_a_coefficient_of_at_least_100_microvolt_per_K": {"highest_power_factor_over_relaxation_time_1e10_W_per_m_K2_s": {"600 K": 10, "900 K": 16}, "doping_at_that_power_factor_per_cm3": {"600 K": 9e+19, "900 K": 2e+20}, "seebeck_coefficient_at_that_power_factor_microvolt_per_K": {"600 K": -151, "900 K": -133}}, "gap_of_these_bands_eV": 0.24}, "structure": {"cell": {"a": 10.66, "b": 8.776, "c": 7.334, "beta": 131.82}, "sites": [["Ag", "2a", 0, 0, 0], ["Ba", "2b", 0, 0.6621, 0.5], ["Au", "2a", 0, 0.3273, 0], ["Si", "2b", 0, 0.1592, 0.5], ["Te", "4c", 0.1858, 0.3233, 0.8836], ["Te", "4c", 0.1899, -0.0048, 0.494]], "relaxed_in": "r²SCAN+rVV10", "starting_structure": "a calculated one from the Open Quantum Materials Database"}, "ground_state": {"method": "r²SCAN+rVV10", "program": "dft", "energy_above_hull_meV_per_atom": 33, "magnetic_order": "none"}, "notes_on_the_results": {"notes": ["The undoped crystal's own electrons and holes change the coefficient by 10 μV/K or more up to 10¹⁸ per cm³ at 300 K, up to 10¹⁹ at 600 K and up to 10²⁰ at 900 K, and the second set's often at heavier doping and lower temperature too. Those values, of which some even have their sign reversed, hang on the gap, and on giving electrons and holes the same relaxation time. r²SCAN usually makes a gap too narrow. HSE06 gives these bands a gap of 0.44 eV.", "The bands have a gap of 0.24 eV, against a gap of 0.26 eV without spin–orbit coupling.", "Within 0.3 eV of their bottom, the conduction bands have minima at a point near k = (0.89, 0, −0.01) (2 valleys, in one spin–orbit branch) and at a point near k = (0.92, 0, −0.04) (2 valleys, in one spin–orbit branch, 0.04 eV higher). Here k is in the reciprocal axes of the conventional cell. Valleys with a barrier of under 15 meV between them count as one. Where the coupling parts the spins, a valley that is named for a point may lie beside it.", "A null Seebeck coefficient at one doping is where the Fermi level would lie over 0.5 eV beyond the gap, which wasn't calculated.", "The highest power factor is sought among the dopings of 10¹⁷ to 10²¹ per cm³ that give the coefficient the carriers' own sign, and leave the Fermi level within 0.5 eV of the gap. At 600 K it is still rising at one of those limits. At 600 and 900 K its coefficient is under 100 μV/K in size, so the carriers' own conduction of heat would leave a poor thermoelectric."]}, "run_times": {"this_property": ["r²SCAN single point, 2 runs (8 atoms): 16 s (45 k-points) and 30 s (180 k-points) on 4 vCPUs (AMD EPYC).", "r²SCAN single point with band energies (8 atoms, 100 k-points, bands at 171 k-points): 18 s on 16 vCPUs (AMD EPYC).", "r²SCAN single point with band energies, 4 runs (8 atoms, 100 k-points): from 17 s (bands at 6 k-points) to 36 s (bands at 45 k-points) on 4 vCPUs (AMD EPYC), summing to 1.7 min.", "r²SCAN+SOC single point with band energies, 3 runs (8 atoms, 72 k-points): from 34 s (bands at 55 k-points) to 1.7 min (bands at 114 k-points) on 16 vCPUs, summing to 3.5 min.", "BoltzTraP2, band interpolation and Boltzmann transport (8 atoms, 8 bands, 241 irreducible k-points): 6 s on 4 vCPUs (AMD EPYC).", "BoltzTraP2, band interpolation and search for valleys (8 atoms, 8 bands, 241 irreducible k-points): 4 s on 4 vCPUs (AMD EPYC).", "Together these used 72 vCPU-minutes."]}}